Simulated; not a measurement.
{"formula": "KLaPuBr6", "space_group": "P-31c", "property": "magnetic ordering temperature, exchange couplings and magnons", "method": {"name": "r²SCAN+U (U = 1 eV on Pu) fit to collinear orders' energies, with a classical Monte Carlo", "program": "The DFT code and UppASD 6.0.2", "known_error": "Our tests had too few crystals with such spins to give its error."}, "notes": ["These values belong to the calculated collinear order, which may well not be the real one, and another order would have others.", "The couplings are from the energies of collinear orders, with the relaxed crystal held. 9 runs were made, in cells of up to 36 atoms. The k-meshes have 16 to 48 points.", "The Curie–Weiss temperature is much rougher than an ordering temperature, and can have the wrong sign where couplings compete.", "With the same couplings, quantum spins S would have mean-field and Curie–Weiss temperatures (S + 1)/S times as large as these classical ones.", "With a U the couplings and magnons may still be too strong. Classical spins order too low, which can hide that in the temperature.", "The remaining notes are on the crystal's structure and ground state.", "The ground state's two gaps alone don't show whether spin–orbit coupling has inverted the bands.", "With spin–orbit coupling a gap in r²SCAN+U is usually too narrow, unless the bands are inverted, so it needn't be nearer the real one than the gap without.", "r²SCAN+U can choose the wrong magnetic order, or give one to a crystal that really has none."], "caution": "Some of these results are doubtful; see the notes after them.", "values": {"curie_temperature_K": null}, "structure": {"cell": {"a": 7.745, "c": 13.854}, "sites": [["K", "2b", 0, 0, 0], ["La", "2c", "1/3", "2/3", 0.25], ["Pu", "2d", "2/3", "1/3", 0.25], ["Br", "12i", 0.0055, 0.3628, 0.13]], "relaxed_in": "r²SCAN+U (U = 1 eV on Pu)", "starting_structure": "a calculated one from the Alexandria database"}, "ground_state": {"method": "r²SCAN+U", "program": "dft", "energy_above_hull_meV_per_atom": 25, "magnetic_order": "ferromagnetic", "kind_of_order_is_decided_in_this_method": false}, "notes_on_the_results": {"notes": ["Because of the f moments of Pu, none of the figures below is given as a value.", "They are fitted to E = −Σ J e·e over pairs of unit vectors, so a positive J favours parallel spins. There are 2 couplings, out to 8.2 Å, which take in those of longer bonds. The fit misses the energies by 0.00 meV per spin, where those energies span 0.80 meV per spin. The spins are Pu 6.0 μB, by the orders' net moments. Spin–orbit coupling is left out, and the functional describes the f moments of Pu badly, so what follows may be far from the truth.", "The chief couplings in meV, each with the first atom's number of such neighbours: Pu–Pu +0.19 (6 at 7.74 Å), +0.01 (6 at 8.24 Å).", "All of one atom's couplings add up to: Pu +1.21 meV.", "In the model this order is stable against every small turn, so no spiral, canting or other order lies lower.", "In a classical Monte Carlo (UppASD) it orders at 3.1 K, against 4.7 K in mean field. The Curie–Weiss temperature is +4.7 K for these classical spins.", "Magnons, by UppASD's linear spin-wave theory without anisotropy: their band is 0.59 meV wide, and the stiffness D of ħω = Dq² is 2.7 meV Å², the geometric mean of three principal values that run from 0.59 to 5.8. That is an exchange stiffness A of 0.02 pJ/m.", "The remaining notes are on the crystal's structure and ground state.", "The ground state's moments on plutonium are the spins alone, without the orbital moments that spin–orbit coupling brings. The real moments on plutonium, and their order, may be quite different, or they may vanish.", "The magnetic order is undecided, since the lowest states are too close to rank with confidence. The spins lie 7.7 Å or more apart and hardly couple, so they would be paramagnetic at all but the lowest temperatures."]}, "run_times": {"this_property": ["r²SCAN+U single point, 9 runs (spin-polarised): from 41 s (18 atoms, 48 k-points) to 3.8 min (36 atoms, 16 k-points) on 16 vCPUs (Intel Xeon), summing to 15 min.", "UppASD, classical Heisenberg Monte Carlo temperature scan with the model's ground state and spin waves (2 spins and 12 couplings per cell, supercells of some thousands of spins): 16 s on 16 vCPUs (Intel Xeon).", "Together these used 4.2 vCPU-hours."]}}